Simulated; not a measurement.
{"property": "capture of carriers at a defect's level", "host": "silicon", "formula": "Si", "space_group": "Fd-3m", "defect": "Ge on a site of Si next to an interstitial H", "symbol": "Ge_Si–H_i", "level": "(+1/0)", "series": ["Capture at the levels of Ge_Si–H_i in silicon", "Capture at the (+1/0) level of Ge_Si in silicon, alone and with a neighbouring defect", "Capture at the (+1/0) level of H_i in silicon, alone and with a neighbouring defect"], "method": "Every value is calculated by DFT, and not measured, in our plane-wave PAW DFT code. Each is under its method's name: the screened hybrid HSE06; DD-r²SCAN, which is r²SCAN with a share of 1/ε∞ = 0.089 of unscreened exact exchange; the middle-range hybrid HISS; or plain r²SCAN, whose gap is too narrow. The cell has 216 sites, on r²SCAN's lattice, with a shifted 2×2×2 k-mesh and smooth cutoffs centred on 480 eV (HSE06 and HISS) and 510 eV (DD-r²SCAN and r²SCAN). Each charge's start came from a search of many sites, shapes and spins in r²SCAN and HSE06, on an earlier build. HSE06 relaxed those starts. To find two states that a downhill path joins, one charge's structure is then given the other charge and relaxed. Each method relaxed both states at those spins, and followed each along the line through the minima, with closed shells kept unpolarised. Lower electronic states were searched for at both minima's structures, and not at the other points. The points take a looser SCF tolerance than the default, which moved a test's energy by under 0.2 meV. Where the carrier leaves its orbital on the defect, the difference of the two curves is extended as a straight line. Levels have Kumagai and Oba's correction (Phys. Rev. B 89, 195205), and count from that method's own band edges. Cross-sections follow Alkauskas, Yan and Van de Walle (Phys. Rev. B 90, 075202), on each method's anharmonic curves. All take HSE06's electron–phonon coupling with the bands within 26 meV of the edge, uncorrected for the cell's charge, and a point charge's Sommerfeld factor at HSE06's harmonic mean mass. That analysis is by our own code. There is no spin–orbit coupling, dispersion term, vibrational entropy or narrowing of the gap by vibrations.", "lab_check": {"result": "This kind missed most of the marks that were set before it was compared with measurements. Only its levels passed. The figures are HSE06's, mostly for Si, Ge and GaN, and no gate oxide or silicon nitride was checked.", "levels": "Passed in HSE06 and DD-r²SCAN, and missed in the other two. 55 of 57 were found, and missed by 0.13 eV on average (10% of the gap), and by up to 0.67. DD-r²SCAN's missed by 0.13, HISS's by 0.18 and r²SCAN's by 0.28. Differences within a host missed by 0.14 eV, which is 90% of their mean size, though those over 0.2 eV had the right sign in 93% of pairs. The only three in oxides (Ga₂O₃ and ZnO) were all about 0.4 eV too shallow (34 to 71% of their depth). HSE06's gaps of GaN and AlN are 8% too narrow, and the other hybrids' 5 to 16% too wide. Oxides' gaps may be further off.", "relaxation_energies": "Missed. 20 were too large by 0.17 eV on average (53% of the measured mean), as an offset and not a factor, and the other hybrids' were larger still. In GaN about 0.07 eV of that comes from how the measured ones are defined. Changes within a host were good to 28%, and those over 0.1 eV had the right sign in 96% of pairs. Ten phonon energies were 37% too low, largely as they leave out the ions beyond the cell.", "light": "Missed. All 16 energies were too low, by 0.45 eV on average (17%; DD-r²SCAN's missed by 12% and HISS's by 11%) and by up to 1.3 in ZnO, though changes over 0.2 eV within a host all had the right sign. Ten widths in GaN were within 11% on average, but their order was unreliable.", "cross_sections": "Missed badly. 30 of 44 got a value. The 16 that release under three times their relaxation energy were off by a median factor of 10, and by up to 10⁵. The other 14 were off by a median factor of about 6,000, and by up to 10¹⁰ or more, nearly all too low, as were all 7 at attractive centres.", "barriers": "Missed. The cross-sections' own had a value for only 11, which missed by 0.02 eV on average, or as much as their size. Of the 16 classical barriers on the curves, 8 were under 0.1 eV, and the rest were 0.12 to 2.3 eV. So a high barrier or a small cross-section here doesn't show that the real capture is slow."}, "known_error": "A random sample, of 69 levels of 25 defects, was repeated in HSE06 in a cell about twice as large, at one k-point. In gaps over 2 eV the levels moved by 0.3% of the gap on average, the relaxation energies by 1.5% of their mean and the barriers by 5% of theirs. In narrower gaps those were 1.3%, 7% and 27%, the last mostly in a few cases. Cross-sections typically moved under twofold, but at worst by over 10⁵ (in Ge). By the later, fuller set of those repeats, about one in nine distances between the minima, and one in seven Huang–Rhys factors, moved by 10% or more. Searching 26 crossings in all coordinates changed their barriers by about 20% of their mean, and lowered 5 by over 0.1 eV. In a small cell, VASP's HSE06 repeated 172 sums of the two relaxation energies to 0.3% of their mean in the wider gaps, and to 0.5% in the narrower. In one more it ended in another electronic state, and was 55% higher. A barrier that rests on an extended curve is rough. Searching 61 defects again, with three times the random moves, found a lower state at 7 of their 183 stable charges (4%).", "definitions": "Q is the mass-weighted distance along the straight line from the higher charge's minimum (x = 0) to the lower's (x = 1). A charge's relaxation energy is its energy at the other's structure above its own minimum. Its phonon energy is from the cell's curvature along Q about that minimum, and its Huang–Rhys factor counts the phonons in its relaxation. A barrier on the curves is the least classical energy at which the two states meet, with the carrier at its band's edge. Tunnelling or a crossing off the line can make a real activation energy far lower, and a repulsive centre's field adds to it. Marcus's is (released − λ)²/4λ, for the mean relaxation energy λ, where the two are within twofold. A capture is inverted if it releases more than the final charge's relaxation energy. Light's energies are vertical ones, between the level and that band's edge. They're given where they lie in the gap and both charges keep the carrier on the defect, and don't show that it glows. A width is at half height, for a Gaussian. It takes one vibration along the line for all those in the cell, and so is narrower than they would give wherever soft and stiff ones both take part. A cross-section is for direct capture by many phonons alone, into one final structure, and is the coefficient over √(3kT/m), with the density-of-states mass. It leaves out capture through excited or hydrogen-like states, other vibrations, Auger capture and light, so a real one can be far larger. The carrier is taken to be in its band, though many oxides trap holes by themselves. A host's atom between the sites, with an empty site beside it, has sometimes just swung aside by about 1 Å, with its bonds whole. A small v is a vacancy.", "notes_with_values_in_HSE06_unless_they_name_another_method": ["Some of these results are doubtful; see the notes after them."], "band_gap_eV": {"HSE06": 1.14, "DD-r²SCAN": 1.15, "HISS": 1.42, "r²SCAN": 0.77}, "level_above_valence_band_eV": {"HSE06": 0.97, "DD-r²SCAN": 0.89, "HISS": 1.22, "r²SCAN": 0.64}, "distance_between_the_minima_u½Å": {"HSE06": 0.68, "DD-r²SCAN": 0.61, "HISS": 0.85, "r²SCAN": 0.49}, "longest_move_of_an_atom_Å": {"HSE06": 0.06, "DD-r²SCAN": 0.04, "HISS": 0.08, "r²SCAN": 0.04}, "states": [{"charge": 1, "net_spin_μB": 0, "structure_in_HSE06": "One H lies between the sites, with 1 Si at 1.56 Å and 1 Ge at 1.66 Å. One Ge lies 0.46 Å from a 4-fold site of Si, with 1 H at 1.66 Å and 3 Si at 2.38 Å. Those two atoms are 1.66 Å apart.", "relaxation_energy_eV": {"HSE06": 0.04, "DD-r²SCAN": 0.04, "HISS": 0.06, "r²SCAN": 0.03}, "phonon_energy_meV": {"HSE06": 28, "DD-r²SCAN": 31, "HISS": 28, "r²SCAN": 32}, "Huang_Rhys_factor": {"HSE06": 1.5, "DD-r²SCAN": 1.4, "HISS": 2.2, "r²SCAN": 0.93}}, {"charge": 0, "net_spin_μB": 1, "structure_in_HSE06": "One H lies between the sites, with 1 Si at 1.57 Å and 1 Ge at 1.73 Å. One Ge lies 0.52 Å from a 4-fold site of Si, with 1 H at 1.73 Å and 3 Si at 2.36 Å. Those two atoms are 1.73 Å apart.", "relaxation_energy_eV": {"HSE06": 0.04, "DD-r²SCAN": 0.04, "HISS": 0.05, "r²SCAN": 0.03}, "phonon_energy_meV": {"HSE06": 25, "DD-r²SCAN": 30, "HISS": 23, "r²SCAN": 31}, "Huang_Rhys_factor": {"HSE06": 1.4, "DD-r²SCAN": 1.3, "HISS": 2.1, "r²SCAN": 0.88}}], "electron_capture": {"reaction": "Ge_Si–H_i(+1) + e⁻ → Ge_Si–H_i(0)", "centre": "attractive", "energy_released_eV": {"HSE06": 0.18, "DD-r²SCAN": 0.25, "HISS": 0.2, "r²SCAN": 0.14}, "barrier_rests_on_an_extended_curve_in": "HSE06, DD-r²SCAN, HISS and r²SCAN", "barrier_on_the_curves_eV": {"HSE06": "0.2 to 0.4, by where the extension begins", "DD-r²SCAN": "0.3 to 0.6, by where the extension begins", "HISS": "0.2 to 0.5, by where the extension begins", "r²SCAN": 0.21}, "Marcus's_barrier_eV": {"HSE06": 0.12, "DD-r²SCAN": 0.28, "HISS": 0.1, "r²SCAN": 0.1}, "emitted_light_eV": {"HSE06": 0.14, "DD-r²SCAN": 0.21, "HISS": 0.15, "r²SCAN": 0.11}, "its_width_at_0_K_eV": {"HSE06": 0.07, "DD-r²SCAN": 0.08, "HISS": 0.07, "r²SCAN": 0.07}, "absorbed_light_that_frees_the_carrier_eV": {"HSE06": 0.22, "DD-r²SCAN": 0.3, "HISS": 0.26, "r²SCAN": 0.17}, "doubts_on_the_cross_section": "An attractive centre often captures much faster through its hydrogen-like states.", "direct_multiphonon_cross_section_at_300_K_cm²": {"r²SCAN": 1e-14}, "in_HSE06": {"coupling_eV_per_u½Å": 0.048, "coupling_taken_at": "Ge_Si–H_i(+1)", "Sommerfeld_factor_at_300_K": 7.4}}, "hole_capture": {"reaction": "Ge_Si–H_i(0) + h⁺ → Ge_Si–H_i(+1)", "centre": "neutral", "energy_released_eV": {"HSE06": 0.97, "DD-r²SCAN": 0.89, "HISS": 1.22, "r²SCAN": 0.64}, "barrier_rests_on_an_extended_curve_in": "HSE06 and HISS", "barrier_on_the_curves_eV": {"HSE06": "over 2.5", "DD-r²SCAN": "over 2.5", "HISS": "over 2.5", "r²SCAN": "over 2.5"}, "Marcus's_barrier_eV": {"HSE06": "over 2.5", "DD-r²SCAN": "over 2.5", "HISS": "over 2.5", "r²SCAN": "over 2.5"}, "emitted_light_eV": {"HSE06": 0.92, "DD-r²SCAN": 0.85, "HISS": 1.16, "r²SCAN": 0.61}, "its_width_at_0_K_eV": {"HSE06": 0.08, "DD-r²SCAN": 0.09, "HISS": 0.1, "r²SCAN": 0.07}, "absorbed_light_that_frees_the_carrier_eV": {"HSE06": 1.0, "DD-r²SCAN": 0.93, "HISS": 1.27, "r²SCAN": 0.66}, "doubts_on_the_cross_section": "In HSE06 the capture releases over three times its relaxation energy, where one vibration gives far too little, and other routes usually take over.", "direct_multiphonon_cross_section_at_300_K_cm²": {"HSE06": "under 1e-24", "DD-r²SCAN": "under 1e-24", "HISS": "under 1e-24", "r²SCAN": "under 1e-24"}, "in_HSE06": {"coupling_eV_per_u½Å": 0.0025, "coupling_taken_at": "Ge_Si–H_i(+1)", "Sommerfeld_factor_at_300_K": 1.0}}, "agreement_between_methods": {"the_level_lies": {"in the gap's upper half": "HSE06, DD-r²SCAN, HISS and r²SCAN"}, "the_electron's_capture_is": {"inverted": "HSE06, DD-r²SCAN, HISS and r²SCAN"}, "the_hole's_capture_is": {"inverted": "HSE06, DD-r²SCAN, HISS and r²SCAN"}, "range_of_λ_among_the_hybrids_as_percent_of_its_mean": 34}, "atoms_in_HSE06": {"orbital_that_takes_the_carrier": "By Löwdin's projections at x = 0.5 and one k-point, which can make like atoms differ, it has 25% on Ge1 (mostly p) and 19% on Si1 (mostly p), and 13% on the half of the atoms that is furthest from the defect.", "bonds_and_near_distances_that_change_most_Å_from_+1_to_0": ["H1–Ge1 1.664 → 1.726", "Si4–Ge1 2.376 → 2.356", "Si3–Ge1 2.376 → 2.356", "Si2–Ge1 2.376 → 2.356", "Si8–Si2 2.350 → 2.334", "Si9–Si3 2.350 → 2.334"], "columns": "atom | place at x = 0, in Å from the defect's middle | move to x = 1, in Å | moments at x = 0 and 1, in μB", "nearest_atoms": ["Ge1 | -0.48 -0.48 -0.48 | -0.04 -0.04 -0.04 | 0.00 0.20", "H1 | 0.48 0.48 0.48 | 0.00 0.01 0.00 | 0.00 0.02", "Si1 | 1.38 1.38 1.38 | 0.01 0.01 0.01 | 0.00 0.14", "Si2 | -1.67 1.20 -1.67 | 0.00 -0.02 0.00 | 0.00 0.02", "Si3 | 1.20 -1.67 -1.67 | -0.02 0.00 0.00 | 0.00 0.02", "Si4 | -1.67 -1.67 1.20 | 0.00 0.00 -0.02 | 0.00 0.02", "Si5 | 2.57 -0.23 2.57 | 0.00 0.02 0.00 | 0.00 0.02", "Si6 | -0.23 2.58 2.57 | 0.02 0.00 0.00 | 0.00 0.02", "Si7 | 2.57 2.57 -0.24 | 0.00 0.00 0.02 | 0.00 0.02", "Si8 | -2.98 -0.23 -2.98 | 0.00 0.01 0.00 | 0.00 0.02", "Si9 | -0.23 -2.98 -2.99 | 0.01 0.00 0.00 | 0.00 0.02"]}, "curves_in_HSE06": {"columns": "x | Q in u½Å | the cell's energy in eV above its own minimum, of Ge_Si–H_i(+1) | of Ge_Si–H_i(0). Brackets mark a point that the curve leaves out, as one charge's electrons are changing their state there or before it, and a dash one that wasn't obtained.", "points": ["-6.58 | -4.50 | 2.649 | –", "-5.07 | -3.47 | 1.438 | –", "-3.50 | -2.40 | 0.631 | (0.816)", "-1.79 | -1.22 | 0.152 | 0.290", "0.00 | 0.00 | 0.000 | 0.036", "0.25 | 0.17 | 0.003 | 0.020", "0.50 | 0.34 | 0.011 | 0.009", "0.75 | 0.51 | 0.024 | 0.002", "1.00 | 0.68 | 0.043 | 0.000", "2.96 | 2.03 | 0.354 | 0.135", "5.17 | 3.53 | 1.018 | 0.589", "7.49 | 5.12 | 2.038 | 1.391", "9.97 | 6.82 | (3.455) | 2.593"]}, "host_crystal": {"primitive_cell_Å": ["0.0000 2.7221 -2.7221", "-2.7221 -2.7221 0.0000", "0.0000 2.7221 2.7221"], "supercell_matrix": [[-3, -6, -3], [-3, 0, 3], [-3, 0, -3]], "nearest_image_Å": 16.3, "means_over_directions_in_HSE06": {"optical_permittivity": 11.22, "static_permittivity": 11.2}, "masses_of_one_band_and_valley_in_HSE06": {"electron": {"density_of_states": 0.32, "harmonic_mean": 0.26}, "hole": {"density_of_states": 0.57, "harmonic_mean": 0.22}}}, "notes_on_the_results": {"notes_with_values_in_HSE06_unless_they_name_another_method": ["Ge_Si–H_i(0) is never the lowest charge (a negative U), by at least 0.24 eV: +1 and -1 are equal at 0.73 eV from the valence band's edge."]}, "run_times": ["HSE06 relaxation and search for lower electronic states in our DFT code, 3 runs (217 atoms): 37 to 58 s each on one H200.", "HSE06 in our DFT code: both charges' relaxations, the points of both curves, and the searches for lower electronic states (217 atoms): 464 s on one H200.", "HSE06 relaxation of the perfect supercell, and band edges in the primitive cell, in our DFT code (216 atoms): 28 s on one H200.", "HSE06 electron–phonon couplings with the band edges in our DFT code (217 atoms): 513 s on one H200.", "DD-r²SCAN in our DFT code: both charges' relaxations, the points of both curves, and the searches for lower electronic states (217 atoms): 628 s on one H200.", "DD-r²SCAN relaxation of the perfect supercell, and band edges in the primitive cell, in our DFT code (216 atoms): 21 s on one H200.", "HISS in our DFT code: both charges' relaxations, the points of both curves, and the searches for lower electronic states (217 atoms): 507 s on one H200.", "HISS relaxation of the perfect supercell, and band edges in the primitive cell, in our DFT code (216 atoms): 29 s on one H200.", "r²SCAN in our DFT code: both charges' relaxations, the points of both curves, and the searches for lower electronic states (217 atoms): 2,199 s on 32 vCPUs (AMD EPYC).", "r²SCAN relaxation of the perfect supercell, and band edges in the primitive cell, in our DFT code (216 atoms): 48 s on 32 vCPUs (AMD EPYC)."]}